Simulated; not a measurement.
{"subject": "A step of wet etching: the Si–N bond of SiF₃–NH₂, attacked in water by HF₂⁻, with 3 further water molecules", "context": "The cluster is a free molecule that stands for one site of silicon nitride, with no lattice to hold it. The etchant is met in buffered and dilute HF. Clusters and etchants are crossed systematically, so this needn't be a workable etch, and one step's rate isn't a film's etch rate.", "cluster_smiles": "F[Si:1](F)(F)[NH2:2]", "etchant_smiles": "[F-:3].F", "numbered_atoms": "1 is the centre, 2 leaves it, and 3 or an atom like it attacks. Protons on N, O, S and halogens are free to move, so the names are of the starting forms.", "total_charge": -1, "method": {"search": "A learned potential (OrbMol-v2), with a correction for the solvent that we fitted to DFT, searched at random for the complexes, intermediates and saddles, with protons passing directly or by way of the other molecules. It kept only paths on which the named etchant breaks the named bond, though a water may bind the centre too, and which leave the cluster's other bonds whole. So an attack by another of the molecules, on another bond or on a capping group may be faster. Most of that search ran on a quicker network that we taught to copy the potential, which then refined the lowest. All structures are closed shells, so no path by way of radicals, or of the solid's own electrons and holes, was searched.", "structures_and_vibrations": "B3LYP-D4 in PySCF, in a C-PCM continuum of water with SMD's radii (but at least 2 Å for metals), then converged the lowest candidates, followed each saddle downhill to both its ends by relaxations in short steps, and gave the vibrations, by differences of its forces. Its basis is def2-SVP on H to F, and def2-TZVP on heavier atoms without the main groups' f functions, with diffuse functions on N, chalcogens and halogens. Every structure, vibration and energy here is from DFT or beyond. ", "energies": "Final energies are single points by PySCF, in the def2-TZVPD basis with density fitting, in SMD's continuum of water at 25 °C, with SMD18's radii for Br and I and at least 2 Å for each metal. Elements past Kr have def2's scalar-relativistic core potentials, and there is no other relativity, no spin–orbit coupling and no counterpoise correction. The second continuum is C-PCM, with 1.2 times the van der Waals radii (1.32 Å for H, and at least 2.4 Å for metals) and no surface tensions. The values in a vacuum are on the same structures. There most ions with two or more negative charges don't bind their last electrons, which only the basis holds in. CCSD(T) is a composite estimate of its basis limit in a vacuum, with ωB97M-V's solvation energy added: Hartree–Fock in quadruple zeta, MP2's correlation extrapolated from triple and quadruple zeta (both by PySCF), and Psi4's DLPNO-CCSD(T) less its local MP2 in triple zeta, with its normal cut-offs, but for a tight one on pairs and looser ones on triples. The bases are jun-cc-pV(n+d)Z for H, B to F and Al to Cl, cc-pwCVnZ for the d block, and aug-cc-pwCVnZ less its highest diffuse shell for the heavier p block, with core potentials from Cu on. The d block's outer cores and the heavier p block's d shells are correlated, and other cores are frozen. On 14 small reactions of ours, the local approximation was 0.014 eV (0.6% of their mean size) from canonical CCSD(T) on average, and at most 0.04 eV (3%), and bound every complex a little too weakly.", "charges_and_bond_orders": "Charges, Wiberg's bond orders (both in intrinsic atomic orbitals) and frontier levels are ωB97M-V's in SMD. Atoms are numbered by their lines in that point's own structure, and angles are in degrees.", "free_energies": "A free energy adds to each method's energy the zero-point and thermal terms of a rigid rotor and harmonic oscillator, with Grimme's free-rotor entropy for soft modes, at 1 mol/L. Each state is the lowest arrangement that was found for it, with no symmetry number or entropy of conformers, so values are for one bond. Changes of conformer and of hydrogen bonds, the moves of protons away from an intermediate's centre or within the reactants' and products' complexes, and a metal's uptake of water are all taken to be fast.", "barriers_and_rates": "The barrier is the largest rise in free energy along the path, from the separate reactants, their complex, or any intermediate that is reached before that rise's top. B3LYP-D4, with estimated thermal terms, judges which minima off the path are so reached. But where such a minimum seemed deep enough to raise the barrier, and its way in lay within about 30 kJ/mol of that top, ωB97M-V at 25 °C settles it for all methods. Every method's barrier is along the path that is lowest by ωB97M-V, which needn't be its own lowest. Rates are Eyring's, with no tunnelling or recrossing. The continuum is that of pure water at 25 °C at every temperature, which is a rough stand-in for a hot or concentrated bath, and its own entropy is counted in the energy. Bringing molecules together costs a gas's entropy here, so a barrier from the separate reactants probably grows too fast with temperature, by roughly 15 kJ/mol in 100 K, and these rates give no reliable activation energy."}, "known_errors": "These calculations missed their check against measurements, in every method. On 31 measured rates of molecules in water, ωB97M-V's barriers are 13 kJ/mol (17%) off on average, which is over a hundredfold in rate. It orders 49 of 53 clearly different pairs of molecules' rates rightly, but its differences are about as far off as the measured ones are large. Against 19 etch rates of Si, Ge and their compounds, each taken as one site's barrier, it's 27 kJ/mol (30%) off, and orders only 16 of 21 clear pairs rightly, so it doesn't predict selectivities. Its 22 activation energies are 30 kJ/mol (51%) too low on average. No molecule tested an oxidation, fluoride's attack on Si, or any bond of Si or Ge but Si–O, and nothing tested HfO₂, ZrO₂, a low-k film or any III–V compound but AlN. For Si–N bonds, ωB97M-V's barriers are 38 kJ/mol (40%) too low on average against six etch rates of silicon nitride, and they wrongly make it faster than silica in dilute HF. In our own tests, three new searches in place of the one, with an earlier and less thorough way of following them up, moved 102 barriers by 4 kJ/mol (6%) on average, 13 of them by over 10, and by at most 26. Converging and vibrating the structures again in a triple-zeta basis on every atom moved 21 smaller cases' barriers by 1.2 kJ/mol (1.4%) on average, and by at most 4. The forces leave out the grid's response. Adding it, on a finer grid, moved 34 structures' free energies by 0.3 kJ/mol on average (0.4% of a typical barrier), and by at most 3.", "separate_reactants": {"about": "The zero of every level is the cluster alone at 1 mol/L, and the etchant together with its waters at 1 mol/L, each in the continuum. The etchant's waters are arranged as in a further search, for forms with fewer hydrogen bonds, whose softer vibrations lower the free energy. ", "cluster": {"centre": "Si2", "centre's_charge": 2.1, "centre's_neighbours": [{"atoms": "Si2–N1", "group": "NH₂, which leaves", "length_ang": 1.658, "bond_order": 0.9, "charge": -1.08, "hydrogen_bonds_accepted": 0}, {"atoms": "Si2–F3", "group": "F", "length_ang": 1.592, "bond_order": 0.65, "charge": -0.57, "hydrogen_bonds_accepted": 0, "angle_from_the_leaving_atom": 111}, {"atoms": "Si2–F4", "group": "F", "length_ang": 1.592, "bond_order": 0.65, "charge": -0.57, "hydrogen_bonds_accepted": 0, "angle_from_the_leaving_atom": 111}, {"atoms": "Si2–F5", "group": "F", "length_ang": 1.598, "bond_order": 0.64, "charge": -0.58, "hydrogen_bonds_accepted": 0, "angle_from_the_leaving_atom": 118}], "highest_filled_eV": -10.824, "lowest_empty_eV": 0.757}, "etchant_with_its_waters": {"molecules": "HF₂⁻ + 3 H₂O", "highest_filled_eV": -11.33, "imaginary_modes_counted_as_real_per_cm": ["52i"]}}, "mechanism": "associative: the centre takes a new group, and the bond breaks afterwards", "lowest_path_found": [{"point": "the reactants' complex", "molecules": "SiH₂NF₃ + HF₂⁻ + 3 H₂O", "free_energy_at_25_C_kJ_per_mol": {"ωB97M-V": 38.1, "PBE0-D3(BJ)": 35.6, "r²SCAN-D4": 29.4, "LC-ωPBE-D3(BJ)": 43.5, "CCSD(T)": 43.0, "ωB97M-V in C-PCM": 38.0}, "energy_without_thermal_terms_by_ωB97M-V_kJ_per_mol": -31.7, "centre": "Si2", "centre's_charge": 2.08, "centre's_neighbours": [{"atoms": "Si2–N5", "group": "NH₂, which leaves", "length_ang": 1.669, "bond_order": 0.88, "charge": -1.07, "hydrogen_bonds_accepted": 1}, {"atoms": "Si2–F1", "group": "F", "length_ang": 1.592, "bond_order": 0.65, "charge": -0.57, "hydrogen_bonds_accepted": 0, "angle_from_the_leaving_atom": 114}, {"atoms": "Si2–F3", "group": "F", "length_ang": 1.594, "bond_order": 0.65, "charge": -0.57, "hydrogen_bonds_accepted": 0, "angle_from_the_leaving_atom": 117}, {"atoms": "Si2–F4", "group": "F", "length_ang": 1.594, "bond_order": 0.65, "charge": -0.58, "hydrogen_bonds_accepted": 0, "angle_from_the_leaving_atom": 109}]}, {"point": "held point 1", "what": "No lower saddle was found for this part, in which Si2–F6 forms. In its place this is the structure relaxed with Si2–F6 held apart, from which DFT falls to the bonded side when it's let go.", "force_left_on_that_bond_eV_per_ang": 0.05, "free_energy_at_25_C_kJ_per_mol": {"ωB97M-V": 40.4, "PBE0-D3(BJ)": 38.2, "r²SCAN-D4": 32.5, "LC-ωPBE-D3(BJ)": 44.9, "CCSD(T)": 45.9, "ωB97M-V in C-PCM": 39.8}, "energy_without_thermal_terms_by_ωB97M-V_kJ_per_mol": -27.7, "centre": "Si2", "centre's_charge": 2.08, "centre's_neighbours": [{"atoms": "Si2–N5", "group": "NH₂, which leaves", "length_ang": 1.67, "bond_order": 0.87, "charge": -1.06, "hydrogen_bonds_accepted": 1}, {"atoms": "Si2–F1", "group": "F", "length_ang": 1.595, "bond_order": 0.65, "charge": -0.57, "hydrogen_bonds_accepted": 0, "angle_from_the_leaving_atom": 117}, {"atoms": "Si2–F3", "group": "F", "length_ang": 1.592, "bond_order": 0.65, "charge": -0.57, "hydrogen_bonds_accepted": 0, "angle_from_the_leaving_atom": 113}, {"atoms": "Si2–F4", "group": "F", "length_ang": 1.592, "bond_order": 0.65, "charge": -0.57, "hydrogen_bonds_accepted": 0, "angle_from_the_leaving_atom": 110}, {"atoms": "Si2–F6", "group": "F", "length_ang": 3.278, "bond_order": 0, "charge": -0.64, "hydrogen_bonds_accepted": 2, "angle_from_the_leaving_atom": 64}]}, {"point": "intermediate 1", "what": "an adduct", "molecules": "SiH₂NF₄⁻ + HF + 3 H₂O", "free_energy_at_25_C_kJ_per_mol": {"ωB97M-V": -11.6, "PBE0-D3(BJ)": -12.0, "r²SCAN-D4": -20.2, "LC-ωPBE-D3(BJ)": -7.0, "CCSD(T)": -6.8, "ωB97M-V in C-PCM": -12.7}, "energy_without_thermal_terms_by_ωB97M-V_kJ_per_mol": -92.1, "centre": "Si2", "centre's_charge": 2.0, "centre's_neighbours": [{"atoms": "Si2–N5", "group": "NH₂, which leaves", "length_ang": 1.724, "bond_order": 0.77, "charge": -1.03, "hydrogen_bonds_accepted": 1}, {"atoms": "Si2–F1", "group": "F", "length_ang": 1.635, "bond_order": 0.6, "charge": -0.6, "hydrogen_bonds_accepted": 0, "angle_from_the_leaving_atom": 125}, {"atoms": "Si2–F3", "group": "F", "length_ang": 1.639, "bond_order": 0.59, "charge": -0.6, "hydrogen_bonds_accepted": 0, "angle_from_the_leaving_atom": 122}, {"atoms": "Si2–F4", "group": "F", "length_ang": 1.719, "bond_order": 0.48, "charge": -0.63, "hydrogen_bonds_accepted": 1, "angle_from_the_leaving_atom": 91}, {"atoms": "Si2–F6", "group": "F", "length_ang": 1.711, "bond_order": 0.49, "charge": -0.63, "hydrogen_bonds_accepted": 1, "angle_from_the_leaving_atom": 91}]}, {"point": "saddle 1", "what": "Between the two ends of its descents, H16 moves from F7 to O9 and H18 moves from O9 to N5.", "unstable_mode_per_cm": "778i", "that_mode_mostly_changes": ["N5–H18", "O9–H18"], "free_energy_at_25_C_kJ_per_mol": {"ωB97M-V": 0.8, "PBE0-D3(BJ)": -5.8, "r²SCAN-D4": -17.5, "LC-ωPBE-D3(BJ)": 0.2, "CCSD(T)": 9.1, "ωB97M-V in C-PCM": 7.6}, "energy_without_thermal_terms_by_ωB97M-V_kJ_per_mol": -75.3, "centre": "Si2", "centre's_charge": 2.04, "centre's_neighbours": [{"atoms": "Si2–N5", "group": "NH₂, which leaves", "length_ang": 1.77, "bond_order": 0.66, "charge": -0.94, "hydrogen_bonds_accepted": 1}, {"atoms": "Si2–F1", "group": "F", "length_ang": 1.631, "bond_order": 0.61, "charge": -0.59, "hydrogen_bonds_accepted": 0, "angle_from_the_leaving_atom": 124}, {"atoms": "Si2–F3", "group": "F", "length_ang": 1.683, "bond_order": 0.53, "charge": -0.65, "hydrogen_bonds_accepted": 0, "angle_from_the_leaving_atom": 90}, {"atoms": "Si2–F4", "group": "F", "length_ang": 1.642, "bond_order": 0.59, "charge": -0.58, "hydrogen_bonds_accepted": 1, "angle_from_the_leaving_atom": 119}, {"atoms": "Si2–F6", "group": "F", "length_ang": 1.7, "bond_order": 0.5, "charge": -0.62, "hydrogen_bonds_accepted": 1, "angle_from_the_leaving_atom": 90}], "other_changing_bonds": [{"atoms": "N5–H18", "length_ang": 1.358, "bond_order": 0.37}, {"atoms": "F7–H16", "length_ang": 1.335, "bond_order": 0.26}, {"atoms": "O9–H16", "length_ang": 1.071, "bond_order": 0.58}, {"atoms": "O9–H18", "length_ang": 1.168, "bond_order": 0.47}]}, {"point": "intermediate 2", "what": "an adduct", "molecules": "SiH₃NF₄ + F⁻ + 3 H₂O", "free_energy_at_25_C_kJ_per_mol": {"ωB97M-V": -36.1, "PBE0-D3(BJ)": -35.0, "r²SCAN-D4": -43.9, "LC-ωPBE-D3(BJ)": -33.7, "CCSD(T)": -36.2, "ωB97M-V in C-PCM": -28.8}, "energy_without_thermal_terms_by_ωB97M-V_kJ_per_mol": -113.3, "centre": "Si2", "centre's_charge": 2.08, "centre's_neighbours": [{"atoms": "Si2–N5", "group": "NH₃, which leaves", "length_ang": 1.898, "bond_order": 0.49, "charge": -0.8, "hydrogen_bonds_accepted": 0}, {"atoms": "Si2–F1", "group": "F", "length_ang": 1.624, "bond_order": 0.61, "charge": -0.6, "hydrogen_bonds_accepted": 0, "angle_from_the_leaving_atom": 89}, {"atoms": "Si2–F3", "group": "F", "length_ang": 1.629, "bond_order": 0.59, "charge": -0.59, "hydrogen_bonds_accepted": 0, "angle_from_the_leaving_atom": 88}, {"atoms": "Si2–F4", "group": "F", "length_ang": 1.658, "bond_order": 0.58, "charge": -0.62, "hydrogen_bonds_accepted": 0, "angle_from_the_leaving_atom": 179}, {"atoms": "Si2–F7", "group": "F", "length_ang": 1.628, "bond_order": 0.6, "charge": -0.59, "hydrogen_bonds_accepted": 0, "angle_from_the_leaving_atom": 88}], "imaginary_modes_counted_as_real_per_cm": ["17i"]}, {"point": "saddle 2", "what": "Between the two ends of its descents, Si2–O9 forms.", "unstable_mode_per_cm": "78i", "that_mode_mostly_changes": ["Si2–O9"], "free_energy_at_25_C_kJ_per_mol": {"ωB97M-V": -25.6, "PBE0-D3(BJ)": -21.2, "r²SCAN-D4": -33.8, "LC-ωPBE-D3(BJ)": -21.3, "CCSD(T)": -23.3, "ωB97M-V in C-PCM": -19.5}, "energy_without_thermal_terms_by_ωB97M-V_kJ_per_mol": -108.5, "centre": "Si2", "centre's_charge": 2.06, "centre's_neighbours": [{"atoms": "Si2–N5", "group": "NH₃, which leaves", "length_ang": 1.897, "bond_order": 0.5, "charge": -0.8, "hydrogen_bonds_accepted": 0}, {"atoms": "Si2–F1", "group": "F", "length_ang": 1.635, "bond_order": 0.59, "charge": -0.6, "hydrogen_bonds_accepted": 0, "angle_from_the_leaving_atom": 87}, {"atoms": "Si2–F3", "group": "F", "length_ang": 1.621, "bond_order": 0.6, "charge": -0.6, "hydrogen_bonds_accepted": 0, "angle_from_the_leaving_atom": 92}, {"atoms": "Si2–F4", "group": "F", "length_ang": 1.656, "bond_order": 0.58, "charge": -0.62, "hydrogen_bonds_accepted": 0, "angle_from_the_leaving_atom": 172}, {"atoms": "Si2–F6", "group": "F", "length_ang": 1.641, "bond_order": 0.58, "charge": -0.59, "hydrogen_bonds_accepted": 1, "angle_from_the_leaving_atom": 87}, {"atoms": "Si2–O9", "group": "OH₂", "length_ang": 3.14, "bond_order": 0.05, "charge": -0.83, "hydrogen_bonds_accepted": 0, "angle_from_the_leaving_atom": 87}]}, {"point": "intermediate 3", "what": "an adduct", "molecules": "SiH₅NOF₄ + F⁻ + 2 H₂O", "free_energy_at_25_C_kJ_per_mol": {"ωB97M-V": -71.3, "PBE0-D3(BJ)": -63.9, "r²SCAN-D4": -80.7, "LC-ωPBE-D3(BJ)": -68.2, "CCSD(T)": -63.4, "ωB97M-V in C-PCM": -67.4}, "energy_without_thermal_terms_by_ωB97M-V_kJ_per_mol": -158.7, "centre": "Si2", "centre's_charge": 1.98, "centre's_neighbours": [{"atoms": "Si2–N5", "group": "NH₃, which leaves", "length_ang": 1.94, "bond_order": 0.44, "charge": -0.77, "hydrogen_bonds_accepted": 0}, {"atoms": "Si2–F1", "group": "F", "length_ang": 1.691, "bond_order": 0.52, "charge": -0.61, "hydrogen_bonds_accepted": 1, "angle_from_the_leaving_atom": 179}, {"atoms": "Si2–F3", "group": "F", "length_ang": 1.685, "bond_order": 0.52, "charge": -0.65, "hydrogen_bonds_accepted": 0, "angle_from_the_leaving_atom": 88}, {"atoms": "Si2–F4", "group": "F", "length_ang": 1.68, "bond_order": 0.53, "charge": -0.64, "hydrogen_bonds_accepted": 0, "angle_from_the_leaving_atom": 88}, {"atoms": "Si2–F7", "group": "F", "length_ang": 1.689, "bond_order": 0.5, "charge": -0.63, "hydrogen_bonds_accepted": 1, "angle_from_the_leaving_atom": 88}, {"atoms": "Si2–O10", "group": "OH₂", "length_ang": 1.836, "bond_order": 0.45, "charge": -0.75, "hydrogen_bonds_accepted": 0, "angle_from_the_leaving_atom": 88}]}, {"point": "saddle 3", "what": "Between the two ends of its descents, Si2–N5 breaks and H17 moves from O9 to F7.", "unstable_mode_per_cm": "115i", "that_mode_mostly_changes": ["Si2–N5"], "free_energy_at_25_C_kJ_per_mol": {"ωB97M-V": -24.0, "PBE0-D3(BJ)": -16.1, "r²SCAN-D4": -31.2, "LC-ωPBE-D3(BJ)": -14.1, "CCSD(T)": -19.3, "ωB97M-V in C-PCM": -31.1}, "energy_without_thermal_terms_by_ωB97M-V_kJ_per_mol": -96.0, "centre": "Si2", "centre's_charge": 2.04, "centre's_neighbours": [{"atoms": "Si2–N5", "group": "NH₃, which leaves", "length_ang": 3.137, "bond_order": 0.06, "charge": -0.87, "hydrogen_bonds_accepted": 0}, {"atoms": "Si2–F1", "group": "F", "length_ang": 1.685, "bond_order": 0.53, "charge": -0.64, "hydrogen_bonds_accepted": 0, "angle_from_the_leaving_atom": 83}, {"atoms": "Si2–F3", "group": "F", "length_ang": 1.65, "bond_order": 0.58, "charge": -0.61, "hydrogen_bonds_accepted": 0, "angle_from_the_leaving_atom": 76}, {"atoms": "Si2–F4", "group": "F", "length_ang": 1.636, "bond_order": 0.58, "charge": -0.61, "hydrogen_bonds_accepted": 0, "angle_from_the_leaving_atom": 177}, {"atoms": "Si2–F6", "group": "F", "length_ang": 1.68, "bond_order": 0.53, "charge": -0.64, "hydrogen_bonds_accepted": 0, "angle_from_the_leaving_atom": 88}, {"atoms": "Si2–O9", "group": "OH", "length_ang": 1.692, "bond_order": 0.64, "charge": -0.83, "hydrogen_bonds_accepted": 1, "angle_from_the_leaving_atom": 69}], "other_changing_bonds": [{"atoms": "F7–H17", "length_ang": 1.039, "bond_order": 0.52}, {"atoms": "O9–H17", "length_ang": 1.352, "bond_order": 0.29}]}, {"point": "the products' complex", "molecules": "SiHOF₅²⁻ + NH₄⁺ + 2 H₂O", "free_energy_at_25_C_kJ_per_mol": {"ωB97M-V": -95.2, "PBE0-D3(BJ)": -82.8, "r²SCAN-D4": -102.1, "LC-ωPBE-D3(BJ)": -88.3, "CCSD(T)": -85.2, "ωB97M-V in C-PCM": -94.9}, "energy_without_thermal_terms_by_ωB97M-V_kJ_per_mol": -184.4, "centre": "Si2", "centre's_charge": 1.99, "centre's_neighbours": [{"atoms": "Si2–N5", "group": "NH₄, which leaves", "length_ang": 3.745, "bond_order": 0, "charge": -0.62, "hydrogen_bonds_accepted": 0}, {"atoms": "Si2–F1", "group": "F", "length_ang": 1.747, "bond_order": 0.46, "charge": -0.63, "hydrogen_bonds_accepted": 1}, {"atoms": "Si2–F3", "group": "F", "length_ang": 1.707, "bond_order": 0.51, "charge": -0.66, "hydrogen_bonds_accepted": 0}, {"atoms": "Si2–F4", "group": "F", "length_ang": 1.71, "bond_order": 0.5, "charge": -0.66, "hydrogen_bonds_accepted": 0}, {"atoms": "Si2–F6", "group": "F", "length_ang": 1.705, "bond_order": 0.49, "charge": -0.66, "hydrogen_bonds_accepted": 0}, {"atoms": "Si2–F7", "group": "F", "length_ang": 1.71, "bond_order": 0.5, "charge": -0.66, "hydrogen_bonds_accepted": 0}, {"atoms": "Si2–O10", "group": "OH", "length_ang": 1.779, "bond_order": 0.52, "charge": -0.86, "hydrogen_bonds_accepted": 2}], "imaginary_modes_counted_as_real_per_cm": ["36i"]}], "barrier": {"at_25_C_kJ_per_mol": {"ωB97M-V": 47.3, "PBE0-D3(BJ)": 47.8, "r²SCAN-D4": 49.5, "LC-ωPBE-D3(BJ)": 54.0, "CCSD(T)": 45.9, "ωB97M-V in C-PCM": 39.8}, "range_over_the_methods_kJ_per_mol": 14.2, "that_range_as_percent_of_ωB97M-V's_barrier": 30, "by_ωB97M-V_it_runs": "from intermediate 3 to saddle 3", "its_parts_by_ωB97M-V_kJ_per_mol": {"energy_in_a_vacuum": 29.4, "the_continuum": 33.3, "zero_point_energy": -10.4, "thermal_enthalpy": 3.2, "minus_T_times_entropy": -8.2}, "the_same_rise_by_the_structures'_B3LYP-D4_kJ_per_mol": 47.8}, "rates": [{"celsius": 25, "barrier_by_ωB97M-V_kJ_per_mol": 47.3, "log10_of_the_rate_per_second_with_1_mol_per_L_of_etchant": {"ωB97M-V": 4.5, "PBE0-D3(BJ)": 4.4, "r²SCAN-D4": 4.1, "LC-ωPBE-D3(BJ)": 3.3, "CCSD(T)": 4.8, "ωB97M-V in C-PCM": 5.8}}, {"celsius": 80, "barrier_by_ωB97M-V_kJ_per_mol": 52.1, "log10_of_the_rate_per_second_with_1_mol_per_L_of_etchant": {"ωB97M-V": 5.2, "PBE0-D3(BJ)": 5.5, "r²SCAN-D4": 5.7, "LC-ωPBE-D3(BJ)": 4.5, "CCSD(T)": 4.4, "ωB97M-V in C-PCM": 5.3}}], "another_path": {"mechanism": "associative: the centre takes a new group, and the bond breaks afterwards", "points": ["the reactants' complex", "held point 1", "intermediate 1", "saddle 1", "intermediate 2", {"point": "saddle 4", "what": "Between the two ends of its descents, Si2–F6 forms.", "unstable_mode_per_cm": "66i", "that_mode_mostly_changes": ["Si2–F6"], "free_energy_at_25_C_kJ_per_mol": {"ωB97M-V": -20.2, "PBE0-D3(BJ)": -16.3, "r²SCAN-D4": -29.6, "LC-ωPBE-D3(BJ)": -16.0, "CCSD(T)": -16.7, "ωB97M-V in C-PCM": -15.3}, "energy_without_thermal_terms_by_ωB97M-V_kJ_per_mol": -100.7, "centre": "Si2", "centre's_charge": 2.06, "centre's_neighbours": [{"atoms": "Si2–N5", "group": "NH₃, which leaves", "length_ang": 1.905, "bond_order": 0.49, "charge": -0.79, "hydrogen_bonds_accepted": 0}, {"atoms": "Si2–F1", "group": "F", "length_ang": 1.634, "bond_order": 0.59, "charge": -0.6, "hydrogen_bonds_accepted": 0, "angle_from_the_leaving_atom": 86}, {"atoms": "Si2–F3", "group": "F", "length_ang": 1.656, "bond_order": 0.58, "charge": -0.62, "hydrogen_bonds_accepted": 0, "angle_from_the_leaving_atom": 172}, {"atoms": "Si2–F4", "group": "F", "length_ang": 1.622, "bond_order": 0.6, "charge": -0.6, "hydrogen_bonds_accepted": 0, "angle_from_the_leaving_atom": 92}, {"atoms": "Si2–F6", "group": "F", "length_ang": 3.13, "bond_order": 0.04, "charge": -0.68, "hydrogen_bonds_accepted": 3, "angle_from_the_leaving_atom": 89}, {"atoms": "Si2–F7", "group": "F", "length_ang": 1.631, "bond_order": 0.59, "charge": -0.6, "hydrogen_bonds_accepted": 0, "angle_from_the_leaving_atom": 87}]}, {"point": "intermediate 4", "what": "an adduct", "molecules": "SiH₃NF₅⁻ + 3 H₂O", "free_energy_at_25_C_kJ_per_mol": {"ωB97M-V": -105.5, "PBE0-D3(BJ)": -93.4, "r²SCAN-D4": -109.5, "LC-ωPBE-D3(BJ)": -96.3, "CCSD(T)": -102.4, "ωB97M-V in C-PCM": -101.8}, "energy_without_thermal_terms_by_ωB97M-V_kJ_per_mol": -195.0, "centre": "Si2", "centre's_charge": 2.0, "centre's_neighbours": [{"atoms": "Si2–N5", "group": "NH₃, which leaves", "length_ang": 1.941, "bond_order": 0.44, "charge": -0.77, "hydrogen_bonds_accepted": 0}, {"atoms": "Si2–F1", "group": "F", "length_ang": 1.689, "bond_order": 0.51, "charge": -0.65, "hydrogen_bonds_accepted": 0, "angle_from_the_leaving_atom": 88}, {"atoms": "Si2–F3", "group": "F", "length_ang": 1.694, "bond_order": 0.52, "charge": -0.61, "hydrogen_bonds_accepted": 1, "angle_from_the_leaving_atom": 179}, {"atoms": "Si2–F4", "group": "F", "length_ang": 1.689, "bond_order": 0.52, "charge": -0.65, "hydrogen_bonds_accepted": 0, "angle_from_the_leaving_atom": 89}, {"atoms": "Si2–F6", "group": "F", "length_ang": 1.712, "bond_order": 0.49, "charge": -0.62, "hydrogen_bonds_accepted": 1, "angle_from_the_leaving_atom": 88}, {"atoms": "Si2–F7", "group": "F", "length_ang": 1.715, "bond_order": 0.48, "charge": -0.62, "hydrogen_bonds_accepted": 1, "angle_from_the_leaving_atom": 88}]}, {"point": "saddle 5", "what": "Between the two ends of its descents, Si2–N5 breaks.", "unstable_mode_per_cm": "130i", "that_mode_mostly_changes": ["Si2–N5"], "free_energy_at_25_C_kJ_per_mol": {"ωB97M-V": -45.0, "PBE0-D3(BJ)": -31.8, "r²SCAN-D4": -49.0, "LC-ωPBE-D3(BJ)": -30.5, "CCSD(T)": -41.8, "ωB97M-V in C-PCM": -45.2}, "energy_without_thermal_terms_by_ωB97M-V_kJ_per_mol": -124.4, "centre": "Si2", "centre's_charge": 2.06, "centre's_neighbours": [{"atoms": "Si2–N5", "group": "NH₃, which leaves", "length_ang": 2.855, "bond_order": 0.09, "charge": -0.84, "hydrogen_bonds_accepted": 1}, {"atoms": "Si2–F1", "group": "F", "length_ang": 1.659, "bond_order": 0.56, "charge": -0.62, "hydrogen_bonds_accepted": 0, "angle_from_the_leaving_atom": 73}, {"atoms": "Si2–F3", "group": "F", "length_ang": 1.662, "bond_order": 0.56, "charge": -0.62, "hydrogen_bonds_accepted": 0, "angle_from_the_leaving_atom": 78}, {"atoms": "Si2–F4", "group": "F", "length_ang": 1.658, "bond_order": 0.56, "charge": -0.62, "hydrogen_bonds_accepted": 0, "angle_from_the_leaving_atom": 85}, {"atoms": "Si2–F6", "group": "F", "length_ang": 1.675, "bond_order": 0.54, "charge": -0.6, "hydrogen_bonds_accepted": 1, "angle_from_the_leaving_atom": 83}, {"atoms": "Si2–F7", "group": "F", "length_ang": 1.627, "bond_order": 0.59, "charge": -0.61, "hydrogen_bonds_accepted": 0, "angle_from_the_leaving_atom": 174}]}, "the products' complex"], "barrier_at_25_C_kJ_per_mol": {"ωB97M-V": 60.5, "PBE0-D3(BJ)": 61.6, "r²SCAN-D4": 60.5, "LC-ωPBE-D3(BJ)": 65.8, "CCSD(T)": 60.6, "ωB97M-V in C-PCM": 56.5}}, "a_third_path": {"mechanism": "associative: the centre takes a new group, and the bond breaks afterwards", "points": ["the reactants' complex", {"point": "held point 2", "what": "No lower saddle was found for this part, in which Si2–O10 forms and H16 moves from F6 to F7. In its place this is the structure relaxed with Si2–O10 held apart, from which DFT falls to the bonded side when it's let go.", "force_left_on_that_bond_eV_per_ang": 0.01, "free_energy_at_25_C_kJ_per_mol": {"ωB97M-V": 37.9, "PBE0-D3(BJ)": 37.2, "r²SCAN-D4": 30.5, "LC-ωPBE-D3(BJ)": 44.2, "CCSD(T)": 42.7, "ωB97M-V in C-PCM": 39.4}, "energy_without_thermal_terms_by_ωB97M-V_kJ_per_mol": -31.4, "note": "By ωB97M-V, with the thermal terms, it lies under a neighbouring minimum, and so is no barrier from that side.", "centre": "Si2", "centre's_charge": 2.08, "centre's_neighbours": [{"atoms": "Si2–N5", "group": "NH₂, which leaves", "length_ang": 1.667, "bond_order": 0.88, "charge": -1.06, "hydrogen_bonds_accepted": 1}, {"atoms": "Si2–F1", "group": "F", "length_ang": 1.595, "bond_order": 0.65, "charge": -0.58, "hydrogen_bonds_accepted": 0, "angle_from_the_leaving_atom": 109}, {"atoms": "Si2–F3", "group": "F", "length_ang": 1.591, "bond_order": 0.65, "charge": -0.57, "hydrogen_bonds_accepted": 0, "angle_from_the_leaving_atom": 113}, {"atoms": "Si2–F4", "group": "F", "length_ang": 1.595, "bond_order": 0.65, "charge": -0.57, "hydrogen_bonds_accepted": 0, "angle_from_the_leaving_atom": 118}, {"atoms": "Si2–O10", "group": "OH₂", "length_ang": 3.37, "bond_order": 0.03, "charge": -0.84, "hydrogen_bonds_accepted": 0, "angle_from_the_leaving_atom": 79}]}, {"point": "intermediate 5", "what": "an adduct", "molecules": "SiH₄NOF₃ + HF₂⁻ + 2 H₂O", "free_energy_at_25_C_kJ_per_mol": {"ωB97M-V": 18.7, "PBE0-D3(BJ)": 13.5, "r²SCAN-D4": 6.1, "LC-ωPBE-D3(BJ)": 16.1, "CCSD(T)": 28.0, "ωB97M-V in C-PCM": 11.4}, "energy_without_thermal_terms_by_ωB97M-V_kJ_per_mol": -52.2, "centre": "Si2", "centre's_charge": 1.97, "centre's_neighbours": [{"atoms": "Si2–N5", "group": "NH₂, which leaves", "length_ang": 1.698, "bond_order": 0.84, "charge": -1.06, "hydrogen_bonds_accepted": 0}, {"atoms": "Si2–F1", "group": "F", "length_ang": 1.646, "bond_order": 0.58, "charge": -0.61, "hydrogen_bonds_accepted": 0, "angle_from_the_leaving_atom": 123}, {"atoms": "Si2–F3", "group": "F", "length_ang": 1.696, "bond_order": 0.5, "charge": -0.66, "hydrogen_bonds_accepted": 0, "angle_from_the_leaving_atom": 93}, {"atoms": "Si2–F4", "group": "F", "length_ang": 1.695, "bond_order": 0.5, "charge": -0.66, "hydrogen_bonds_accepted": 0, "angle_from_the_leaving_atom": 93}, {"atoms": "Si2–O10", "group": "OH₂", "length_ang": 1.737, "bond_order": 0.54, "charge": -0.73, "hydrogen_bonds_accepted": 0, "angle_from_the_leaving_atom": 125}]}, {"point": "saddle 6", "what": "Between the two ends of its descents, H16 moves from F6 to O9, H17 moves from O9 to N5 and H18 moves from O10 to F6.", "unstable_mode_per_cm": "873i", "that_mode_mostly_changes": ["N5–H17", "O9–H17"], "free_energy_at_25_C_kJ_per_mol": {"ωB97M-V": 47.7, "PBE0-D3(BJ)": 33.7, "r²SCAN-D4": 20.5, "LC-ωPBE-D3(BJ)": 41.3, "CCSD(T)": 62.2, "ωB97M-V in C-PCM": 42.9}, "energy_without_thermal_terms_by_ωB97M-V_kJ_per_mol": -28.7, "centre": "Si2", "centre's_charge": 2.01, "centre's_neighbours": [{"atoms": "Si2–N5", "group": "NH₂, which leaves", "length_ang": 1.781, "bond_order": 0.65, "charge": -0.93, "hydrogen_bonds_accepted": 1}, {"atoms": "Si2–F1", "group": "F", "length_ang": 1.683, "bond_order": 0.54, "charge": -0.64, "hydrogen_bonds_accepted": 0, "angle_from_the_leaving_atom": 93}, {"atoms": "Si2–F3", "group": "F", "length_ang": 1.632, "bond_order": 0.6, "charge": -0.6, "hydrogen_bonds_accepted": 0, "angle_from_the_leaving_atom": 119}, {"atoms": "Si2–F4", "group": "F", "length_ang": 1.633, "bond_order": 0.6, "charge": -0.6, "hydrogen_bonds_accepted": 0, "angle_from_the_leaving_atom": 119}, {"atoms": "Si2–O10", "group": "OH₂", "length_ang": 1.791, "bond_order": 0.5, "charge": -0.79, "hydrogen_bonds_accepted": 0, "angle_from_the_leaving_atom": 91}], "other_changing_bonds": [{"atoms": "N5–H17", "length_ang": 1.352, "bond_order": 0.38}, {"atoms": "F6–H16", "length_ang": 1.442, "bond_order": 0.2}, {"atoms": "F6–H18", "length_ang": 1.453, "bond_order": 0.19}, {"atoms": "O9–H16", "length_ang": 1.035, "bond_order": 0.64}, {"atoms": "O9–H17", "length_ang": 1.178, "bond_order": 0.46}, {"atoms": "O10–H18", "length_ang": 1.032, "bond_order": 0.64}]}, {"point": "intermediate 6", "what": "an adduct", "molecules": "SiH₄NOF₃ + HF₂⁻ + 2 H₂O", "free_energy_at_25_C_kJ_per_mol": {"ωB97M-V": -31.4, "PBE0-D3(BJ)": -33.2, "r²SCAN-D4": -41.6, "LC-ωPBE-D3(BJ)": -32.5, "CCSD(T)": -23.4, "ωB97M-V in C-PCM": -36.3}, "energy_without_thermal_terms_by_ωB97M-V_kJ_per_mol": -111.5, "centre": "Si2", "centre's_charge": 2.0, "centre's_neighbours": [{"atoms": "Si2–N5", "group": "NH₃, which leaves", "length_ang": 1.93, "bond_order": 0.46, "charge": -0.79, "hydrogen_bonds_accepted": 0}, {"atoms": "Si2–F1", "group": "F", "length_ang": 1.637, "bond_order": 0.59, "charge": -0.61, "hydrogen_bonds_accepted": 0, "angle_from_the_leaving_atom": 88}, {"atoms": "Si2–F3", "group": "F", "length_ang": 1.679, "bond_order": 0.55, "charge": -0.63, "hydrogen_bonds_accepted": 0, "angle_from_the_leaving_atom": 176}, {"atoms": "Si2–F4", "group": "F", "length_ang": 1.638, "bond_order": 0.58, "charge": -0.61, "hydrogen_bonds_accepted": 0, "angle_from_the_leaving_atom": 87}, {"atoms": "Si2–O10", "group": "OH", "length_ang": 1.638, "bond_order": 0.77, "charge": -0.94, "hydrogen_bonds_accepted": 0, "angle_from_the_leaving_atom": 88}]}, {"point": "saddle 7", "what": "Between the two ends of its descents, Si2–F6 forms and H18 moves from F6 to F7.", "unstable_mode_per_cm": "100i", "that_mode_mostly_changes": ["Si2–F6"], "free_energy_at_25_C_kJ_per_mol": {"ωB97M-V": -9.2, "PBE0-D3(BJ)": -5.6, "r²SCAN-D4": -17.8, "LC-ωPBE-D3(BJ)": -5.8, "CCSD(T)": -0.5, "ωB97M-V in C-PCM": -9.4}, "energy_without_thermal_terms_by_ωB97M-V_kJ_per_mol": -94.6, "centre": "Si2", "centre's_charge": 1.99, "centre's_neighbours": [{"atoms": "Si2–N5", "group": "NH₃, which leaves", "length_ang": 1.916, "bond_order": 0.47, "charge": -0.78, "hydrogen_bonds_accepted": 0}, {"atoms": "Si2–F1", "group": "F", "length_ang": 1.667, "bond_order": 0.56, "charge": -0.62, "hydrogen_bonds_accepted": 0, "angle_from_the_leaving_atom": 169}, {"atoms": "Si2–F3", "group": "F", "length_ang": 1.638, "bond_order": 0.57, "charge": -0.62, "hydrogen_bonds_accepted": 0, "angle_from_the_leaving_atom": 93}, {"atoms": "Si2–F4", "group": "F", "length_ang": 1.653, "bond_order": 0.57, "charge": -0.61, "hydrogen_bonds_accepted": 0, "angle_from_the_leaving_atom": 86}, {"atoms": "Si2–F6", "group": "FH", "length_ang": 2.546, "bond_order": 0.11, "charge": -0.6, "hydrogen_bonds_accepted": 0, "angle_from_the_leaving_atom": 85}, {"atoms": "Si2–O10", "group": "OH", "length_ang": 1.683, "bond_order": 0.67, "charge": -0.89, "hydrogen_bonds_accepted": 1, "angle_from_the_leaving_atom": 87}], "other_changing_bonds": [{"atoms": "F6–H18", "length_ang": 1.082, "bond_order": 0.47}, {"atoms": "F7–H18", "length_ang": 1.21, "bond_order": 0.35}]}, {"point": "intermediate 7", "what": "an adduct", "molecules": "SiH₄NOF₄⁻ + HF + 2 H₂O", "free_energy_at_25_C_kJ_per_mol": {"ωB97M-V": -69.1, "PBE0-D3(BJ)": -62.5, "r²SCAN-D4": -77.3, "LC-ωPBE-D3(BJ)": -66.7, "CCSD(T)": -60.6, "ωB97M-V in C-PCM": -66.6}, "energy_without_thermal_terms_by_ωB97M-V_kJ_per_mol": -157.3, "centre": "Si2", "centre's_charge": 1.98, "centre's_neighbours": [{"atoms": "Si2–N5", "group": "NH₃, which leaves", "length_ang": 1.957, "bond_order": 0.43, "charge": -0.77, "hydrogen_bonds_accepted": 0}, {"atoms": "Si2–F1", "group": "F", "length_ang": 1.687, "bond_order": 0.51, "charge": -0.65, "hydrogen_bonds_accepted": 0, "angle_from_the_leaving_atom": 89}, {"atoms": "Si2–F3", "group": "F", "length_ang": 1.683, "bond_order": 0.54, "charge": -0.64, "hydrogen_bonds_accepted": 0, "angle_from_the_leaving_atom": 178}, {"atoms": "Si2–F4", "group": "F", "length_ang": 1.693, "bond_order": 0.52, "charge": -0.65, "hydrogen_bonds_accepted": 0, "angle_from_the_leaving_atom": 87}, {"atoms": "Si2–F7", "group": "F", "length_ang": 1.715, "bond_order": 0.48, "charge": -0.63, "hydrogen_bonds_accepted": 1, "angle_from_the_leaving_atom": 87}, {"atoms": "Si2–O8", "group": "OH", "length_ang": 1.796, "bond_order": 0.49, "charge": -0.8, "hydrogen_bonds_accepted": 1, "angle_from_the_leaving_atom": 90}], "imaginary_modes_counted_as_real_per_cm": ["27i"]}, {"point": "saddle 8", "what": "Between the two ends of its descents, H16 moves from F6 to O10.", "unstable_mode_per_cm": "393i", "that_mode_mostly_changes": ["O10–H16"], "free_energy_at_25_C_kJ_per_mol": {"ωB97M-V": -47.1, "PBE0-D3(BJ)": -32.9, "r²SCAN-D4": -47.1, "LC-ωPBE-D3(BJ)": -39.5, "CCSD(T)": -42.0, "ωB97M-V in C-PCM": -42.5}, "energy_without_thermal_terms_by_ωB97M-V_kJ_per_mol": -123.1, "centre": "Si2", "centre's_charge": 1.95, "centre's_neighbours": [{"atoms": "Si2–N5", "group": "NH₃, which leaves", "length_ang": 1.95, "bond_order": 0.43, "charge": -0.77, "hydrogen_bonds_accepted": 0}, {"atoms": "Si2–F1", "group": "F", "length_ang": 1.71, "bond_order": 0.5, "charge": -0.61, "hydrogen_bonds_accepted": 1, "angle_from_the_leaving_atom": 177}, {"atoms": "Si2–F3", "group": "F", "length_ang": 1.695, "bond_order": 0.51, "charge": -0.65, "hydrogen_bonds_accepted": 0, "angle_from_the_leaving_atom": 90}, {"atoms": "Si2–F4", "group": "F", "length_ang": 1.697, "bond_order": 0.52, "charge": -0.65, "hydrogen_bonds_accepted": 0, "angle_from_the_leaving_atom": 87}, {"atoms": "Si2–F7", "group": "F", "length_ang": 1.75, "bond_order": 0.44, "charge": -0.6, "hydrogen_bonds_accepted": 2, "angle_from_the_leaving_atom": 87}, {"atoms": "Si2–O10", "group": "OH", "length_ang": 1.731, "bond_order": 0.59, "charge": -0.95, "hydrogen_bonds_accepted": 1, "angle_from_the_leaving_atom": 89}], "other_changing_bonds": [{"atoms": "F6–H16", "length_ang": 0.954, "bond_order": 0.68}, {"atoms": "O10–H16", "length_ang": 2.088, "bond_order": 0.04}], "other_imaginary_modes_counted_as_real_per_cm": ["13i"]}, "intermediate 3", "saddle 2", "intermediate 2", "saddle 4", "intermediate 4", "saddle 5", "the products' complex"], "barrier_at_25_C_kJ_per_mol": {"ωB97M-V": 60.5, "PBE0-D3(BJ)": 61.6, "r²SCAN-D4": 60.5, "LC-ωPBE-D3(BJ)": 65.8, "CCSD(T)": 62.2, "ωB97M-V in C-PCM": 56.5}}, "net_reaction": {"about": "That bond's reaction with the neutral reagent, between separate molecules in the continuum with no explicit water, each at 1 mol/L but for water, which is pure. Against eight measured equilibria, ωB97M-V's net reactions are 28 kJ/mol (109%) too favourable for the four in which HF replaces a borate's OH, and 6 (47%) off on average for the rest. Against the NBS tables (Wagman et al., J. Phys. Chem. Ref. Data 11, Suppl. 2, 1982), ωB97M-V in SMD hydrates a lone HF 14 kJ/mol (43%) too weakly, and a water 4 kJ/mol (16%) too strongly, which by itself makes the side with HF too high.", "smiles": "F + N[Si](F)(F)F >> F[Si](F)(F)F + N", "free_energy_at_25_C_kJ_per_mol": {"ωB97M-V": -42.9, "PBE0-D3(BJ)": -40.0, "r²SCAN-D4": -49.4, "LC-ωPBE-D3(BJ)": -36.7, "CCSD(T)": -47.5, "ωB97M-V in C-PCM": -46.8}, "energy_without_thermal_terms_by_ωB97M-V_kJ_per_mol": -44.8}, "other_saddles_or_held_points": {"about": "These are the structures' own B3LYP-D4 energies, with no thermal terms, above the reactants' complex. None is on the paths above.", "list": [{"between": ["the products' complex", "intermediate 7"], "is_a_saddle": true, "energy_kJ_per_mol": -49.6, "changing_bonds_ang": ["Si–N 3.17"]}, {"between": ["intermediate 6", "an adduct"], "is_a_saddle": true, "energy_kJ_per_mol": -32.3, "changing_bonds_ang": ["N–H 1.37", "F–H 1.29", "O–H 1.17", "O–H 1.09"]}]}, "starts_in_the_search": 8178, "doubts": ["Some of these results are doubtful; see the notes after them."], "series": ["Si–NH₂, with NH₂ or F on the centre, in which what changes is the number of F groups on the centre", "SiF₃ bound to N, in which what changes is the group that leaves", "MF₃–NH₂, in which what changes is the element M", "SiF₃–NH₂ with each etchant"], "structures_ang": {"the separate cluster": ["N 0.989 -0.352 -0.155", "Si -0.538 0.251 0.074", "F -1.089 0.936 -1.254", "F -0.552 1.334 1.240", "F -1.686 -0.782 0.483", "H 1.263 -0.832 -1.011", "H 1.614 -0.554 0.624"], "the reactants' complex": ["F -0.933 0.140 2.475", "Si -1.893 -0.667 1.496", "F -3.151 0.291 1.293", "F -2.418 -1.912 2.341", "N -1.145 -1.220 0.110", "F -0.795 2.074 0.006", "F -0.651 0.801 -1.896", "O 1.804 -0.128 -2.325", "O 1.843 -1.079 0.295", "O 1.687 1.614 1.178", "H -1.001 -0.591 -0.692", "H -1.356 -2.170 -0.197", "H -0.729 1.507 -0.909", "H 2.399 0.629 -2.435", "H 0.904 0.268 -2.215", "H 1.941 -0.799 -0.646", "H 0.883 -1.258 0.372", "H 1.804 0.668 0.941", "H 0.808 1.833 0.808"], "held point 1": ["F -2.197 -2.282 1.726", "Si -1.573 -2.136 0.266", "F -0.191 -2.921 0.351", "F -2.513 -2.983 -0.700", "N -1.409 -0.585 -0.330", "F 0.383 -0.155 1.999", "F 2.300 -0.713 0.886", "O 0.005 2.467 1.308", "O 1.297 -0.228 -1.578", "O 1.184 2.505 -1.255", "H -2.138 -0.197 -0.930", "H -1.010 0.119 0.293", "H 1.753 -0.448 -0.732", "H 0.151 1.542 1.603", "H 1.364 -0.450 1.446", "H 0.360 -0.434 -1.382", "H 1.235 1.535 -1.446", "H 0.595 2.863 -1.936", "H 0.402 2.503 0.410"], "intermediate 1": ["F 2.482 2.241 0.474", "Si 1.310 1.130 0.215", "F -0.055 1.755 -0.443", "F 0.666 1.458 1.775", "N 1.443 -0.545 0.600", "F 1.914 0.856 -1.362", "F -1.984 -1.178 -1.789", "O -1.209 -1.469 0.452", "O 0.383 -0.650 -3.183", "O -1.899 0.505 2.211", "H 2.030 -1.131 0.010", "H 1.540 -0.807 1.580", "H -1.665 -1.294 -0.799", "H -1.607 -0.800 1.068", "H -0.240 -1.224 0.447", "H -0.452 -0.823 -2.706", "H 0.918 -0.124 -2.559", "H -2.543 1.151 1.881", "H -1.030 0.950 2.126"], "saddle 1": ["F 3.274 1.138 0.538", "Si 1.933 0.421 -0.050", "F 2.868 -0.521 -1.084", "F 1.213 1.124 -1.348", "N 1.214 -1.037 0.651", "F 0.978 1.390 0.969", "F -2.599 -0.253 -0.158", "O -1.628 1.768 -1.619", "O -0.833 -1.826 -0.597", "O -1.573 0.820 2.072", "H 1.827 -1.856 0.627", "H 0.863 -0.925 1.605", "H -0.651 -1.824 -1.552", "H -2.020 1.035 -1.087", "H -0.687 1.071 1.758", "H -1.634 -1.137 -0.422", "H -0.669 1.633 -1.536", "H 0.122 -1.442 -0.045", "H -1.998 0.422 1.276"], "intermediate 2": ["F -1.875 1.399 2.705", "Si -0.642 0.466 2.209", "F 0.818 1.140 1.950", "F -0.231 0.075 3.767", "N -1.083 0.900 0.414", "F 0.541 -0.376 -1.347", "F -0.930 -1.095 1.848", "O 2.743 -0.282 0.088", "O 0.193 0.770 -3.671", "O -0.671 -2.632 -0.728", "H -2.041 0.624 0.173", "H -0.449 0.432 -0.282", "H -0.926 -2.446 0.188", "H 1.927 -0.325 -0.474", "H 2.461 0.224 0.864", "H -0.198 -1.805 -1.004", "H 0.351 0.328 -2.795", "H 1.035 0.694 -4.142", "H -1.023 1.909 0.238"], "saddle 2": ["F -2.061 0.877 -1.386", "Si -2.237 0.204 0.093", "F -3.423 -0.900 0.064", "F -3.191 1.469 0.575", "N -0.933 -1.063 -0.448", "F -1.504 0.190 1.561", "F 1.497 0.146 -0.376", "O 3.189 -0.664 -2.191", "O 0.092 2.310 0.146", "O 1.354 -0.500 2.196", "H -1.133 -1.449 -1.376", "H 0.029 -0.641 -0.489", "H 2.563 -0.358 -1.481", "H 3.908 -1.102 -1.713", "H -0.875 -1.857 0.199", "H 0.144 2.414 1.107", "H 0.692 1.548 -0.053", "H 0.405 -0.352 2.329", "H 1.484 -0.271 1.243"], "intermediate 3": ["F 2.037 0.469 -0.431", "Si 1.003 0.119 0.861", "F 1.464 1.511 1.692", "F 2.167 -0.818 1.628", "N -0.198 -0.295 2.327", "F -1.385 0.718 -1.977", "F 0.358 -1.214 0.050", "O -2.133 -1.744 -1.180", "O 1.051 0.254 -3.073", "O -0.342 1.122 0.114", "H 0.139 0.090 3.215", "H -0.298 -1.306 2.460", "H -0.223 2.079 0.216", "H -1.140 0.079 2.180", "H 0.119 0.411 -2.801", "H -0.820 0.925 -0.864", "H 1.529 0.292 -2.224", "H -1.343 -1.840 -0.620", "H -1.985 -0.854 -1.574"], "saddle 3": ["F -1.727 -0.689 -1.864", "Si -2.270 -0.067 -0.396", "F -3.016 -1.510 -0.110", "F -3.408 0.891 -1.078", "N 0.015 -1.853 0.798", "F -2.640 0.388 1.178", "F 0.305 1.556 1.711", "O 1.348 0.445 -1.778", "O -0.831 0.811 -0.252", "O 2.733 0.898 0.561", "H 0.674 -1.650 0.044", "H 0.269 -1.238 1.573", "H 1.477 -0.475 -2.054", "H 1.951 0.569 -1.004", "H 0.207 -2.808 1.106", "H -0.119 0.638 -0.926", "H -0.237 1.233 0.886", "H 3.320 1.668 0.531", "H 1.951 1.194 1.075"], "the products' complex": ["F 1.300 -1.062 1.216", "Si 0.704 0.561 1.469", "F 0.637 0.223 3.142", "F 0.125 2.141 1.772", "N -0.825 -0.882 -1.630", "F -0.891 -0.007 1.267", "F 2.320 1.098 1.624", "O -0.843 2.818 -1.295", "O -0.047 -3.054 0.042", "O 0.753 0.870 -0.282", "H -0.604 -0.985 -2.625", "H -1.051 3.445 -0.587", "H 1.654 1.001 -0.607", "H -1.802 -0.589 -1.532", "H -0.255 2.142 -0.868", "H -0.189 -0.164 -1.174", "H 0.429 -2.372 0.572", "H -0.737 -3.397 0.630", "H -0.679 -1.787 -1.134"], "saddle 4": ["F 1.825 0.134 -0.253", "Si 1.170 -0.902 0.828", "F 1.233 -2.129 -0.282", "F 2.322 -1.501 1.800", "N 0.918 0.616 1.951", "F -1.060 0.224 -1.057", "F -0.304 -1.393 1.324", "O 0.622 0.236 -3.028", "O -2.507 -1.927 -1.008", "O -1.161 2.099 0.668", "H 0.182 1.251 1.567", "H 1.772 1.175 2.048", "H 0.622 0.355 2.898", "H -3.117 -1.838 -1.754", "H -1.161 1.409 -0.062", "H -1.955 -1.096 -1.029", "H 1.479 0.138 -2.588", "H -0.853 2.916 0.248", "H -0.029 0.233 -2.272"], "intermediate 4": ["F -0.710 1.999 1.924", "Si -0.087 1.337 0.500", "F 1.096 0.470 1.348", "F 0.938 2.663 0.291", "N -1.459 2.309 -0.468", "F 0.447 0.698 -0.996", "F -1.193 0.033 0.628", "O 2.764 -1.568 0.423", "O -1.042 -2.666 0.350", "O 0.828 -1.975 -1.626", "H -1.424 3.313 -0.267", "H -2.401 1.990 -0.223", "H 0.174 -2.368 -1.006", "H 2.249 -0.830 0.803", "H 2.213 -1.841 -0.341", "H 0.672 -1.015 -1.526", "H -1.105 -1.707 0.546", "H -0.597 -3.049 1.121", "H -1.365 2.206 -1.482"], "saddle 5": ["F 0.707 -2.575 0.380", "Si 1.825 -1.393 0.056", "F 2.421 -1.599 1.594", "F 2.494 0.123 0.044", "N -0.211 -0.189 1.655", "F 0.846 -0.906 -1.213", "F 2.936 -2.232 -0.785", "O 0.287 2.088 -0.017", "O -1.996 -0.910 -1.347", "O -2.281 1.852 -0.964", "H -0.635 0.597 2.156", "H -0.986 -0.727 1.262", "H -2.388 2.342 -1.793", "H 0.313 1.246 0.496", "H -1.027 -0.992 -1.293", "H -2.154 0.055 -1.239", "H 0.216 -0.774 2.376", "H -1.346 2.017 -0.685", "H 0.978 1.977 -0.687"], "held point 2": ["F 3.198 0.152 1.979", "Si 1.678 0.465 1.614", "F 1.702 1.440 0.358", "F 1.154 1.363 2.823", "N 0.899 -0.976 1.302", "F -1.896 -1.180 0.356", "F -1.376 -0.981 -1.869", "O -0.820 1.656 -1.893", "O 1.260 -1.692 -1.617", "O -1.432 1.530 0.872", "H -0.101 -1.015 1.073", "H 1.191 -1.807 1.818", "H -1.720 0.598 0.844", "H -1.487 2.118 -2.422", "H 1.327 -1.518 -0.658", "H -1.667 -1.104 -0.715", "H 0.327 -1.459 -1.814", "H -1.199 1.711 -0.064", "H -1.040 0.699 -1.985"], "intermediate 5": ["F 1.936 1.942 -1.890", "Si 1.548 0.409 -1.435", "F 2.606 0.528 -0.115", "F 0.357 0.345 -2.639", "N 2.345 -0.961 -2.045", "F -3.398 -0.077 1.536", "F -1.886 0.182 3.227", "O -2.198 -0.019 -0.793", "O 0.530 0.418 2.243", "O 0.253 0.373 -0.276", "H 2.046 -1.450 -2.883", "H 3.174 -1.358 -1.615", "H 0.402 0.378 0.748", "H -2.682 -0.067 0.075", "H 1.057 -0.330 2.564", "H -2.650 0.051 2.386", "H -0.371 0.308 2.651", "H -0.739 0.211 -0.524", "H -2.331 -0.883 -1.215"], "saddle 6": ["F 0.073 3.081 1.600", "Si 0.125 2.022 0.293", "F 1.513 2.706 -0.227", "F -1.344 2.556 -0.180", "N 0.224 0.592 1.349", "F -1.962 -0.268 -1.520", "F 1.823 -0.684 -1.271", "O 0.687 -2.751 -0.154", "O -1.355 -1.253 0.659", "O 0.145 0.993 -1.173", "H 0.207 0.813 2.347", "H 1.082 0.055 1.178", "H 0.939 0.236 -1.248", "H 0.484 -3.401 -0.843", "H -0.671 -1.938 0.391", "H -1.710 -0.894 -0.245", "H -0.678 -0.369 1.046", "H -0.744 0.511 -1.381", "H 1.159 -2.006 -0.620"], "intermediate 6": ["F 2.722 1.464 -0.645", "Si 1.398 0.590 -0.238", "F 1.715 -0.521 -1.457", "F 1.643 -0.561 0.901", "N 1.130 1.820 1.225", "F -1.955 -1.107 1.636", "F -1.095 0.784 2.588", "O -1.265 -2.448 -0.530", "O -1.374 -0.605 -2.538", "O -0.089 1.008 -0.784", "H 0.941 2.774 0.901", "H 1.936 1.876 1.854", "H -1.509 -0.139 2.114", "H -1.483 -1.938 0.291", "H -1.353 -1.346 -1.879", "H -0.857 -0.922 -3.294", "H 0.313 1.520 1.792", "H -0.476 0.467 -1.519", "H -0.341 -2.718 -0.418"], "saddle 7": ["F 0.715 -0.615 3.084", "Si -0.306 -0.645 1.767", "F -0.983 -2.109 2.049", "F -1.370 0.338 2.564", "N -1.384 -0.320 0.216", "F 0.580 1.712 1.390", "F -0.612 2.349 -0.456", "O 1.150 -1.193 -2.032", "O 0.336 1.384 -2.810", "O 0.959 -0.947 0.699", "H -1.236 0.632 -0.165", "H 1.829 -1.017 1.118", "H 1.127 -1.132 -1.047", "H 2.077 -1.371 -2.252", "H 0.004 1.763 -1.967", "H 0.638 0.481 -2.566", "H -2.383 -0.399 0.431", "H 0.045 2.067 0.520", "H -1.186 -0.978 -0.544"], "intermediate 7": ["F -0.484 1.662 2.066", "Si 0.682 0.546 1.574", "F 0.889 -0.067 3.128", "F 1.930 1.666 1.799", "N 0.525 1.259 -0.241", "F -2.618 -0.094 0.050", "F 1.781 -0.598 0.924", "O -0.659 -0.603 1.245", "O -1.243 -0.698 -2.206", "O 1.149 -1.996 -1.457", "H 0.016 2.147 -0.254", "H 1.450 1.444 -0.640", "H -1.852 -0.445 -1.476", "H -1.710 -0.319 0.632", "H -0.364 -1.482 0.964", "H -1.297 0.022 -2.852", "H 0.043 0.631 -0.896", "H 0.328 -1.528 -1.719", "H 1.433 -1.547 -0.640"], "saddle 8": ["F 2.130 0.461 -0.422", "Si 0.890 0.168 0.718", "F 1.740 0.971 1.945", "F 1.620 -1.301 1.151", "N -0.525 -0.271 1.986", "F -1.270 0.875 -2.203", "F -0.041 -0.701 -0.482", "O -2.012 -2.598 -0.158", "O 1.661 1.031 -3.071", "O -0.007 1.578 0.266", "H -0.350 0.162 2.897", "H -0.611 -1.279 2.147", "H 0.535 2.376 0.199", "H -1.440 0.064 1.672", "H 0.693 1.069 -3.126", "H -0.815 0.622 -1.404", "H 1.832 0.822 -2.130", "H -1.310 -1.928 -0.281", "H -2.722 -2.121 0.298"]}, "notes_on_the_results": {"doubts": ["Another path's highest level is nearly as low, and its barrier differs by over 10 kJ/mol. Which of the two is taken is uncertain."]}, "run_times": ["search by a learned potential (OrbMol-v2) plus a model of solvation, 2 runs (12 to 19 atoms): 333 to 1,147 s each on 16 vCPUs (AMD EPYC).", "convergence of saddles, with the descents to their ends, by B3LYP-D4 in C-PCM water, in PySCF, 15 runs (19 atoms): 188 to 784 s each on 8 vCPUs (AMD EPYC, Intel Xeon).", "relaxation of the lowest candidates by B3LYP-D4 in C-PCM water, in PySCF, 10 runs (19 atoms): 71 to 461 s each on 8 vCPUs (AMD EPYC, Intel Xeon).", "vibrations by B3LYP-D4 in C-PCM water, in PySCF, 19 runs (19 atoms): 218 to 384 s each on 16 vCPUs (AMD EPYC, Intel Xeon).", "def2-TZVPD single points in PySCF, in four functionals in SMD water, and in ωB97M-V also in C-PCM and a vacuum, 25 runs (2 to 19 atoms): 11 to 581 s each on 4 vCPUs (AMD EPYC, Intel Xeon).", "search by a learned potential (OrbMol-v2) plus a model of solvation, 4 runs (2 to 7 atoms): 11 to 131 s each on 4 vCPUs (AMD EPYC, Intel Xeon).", "relaxation of the lowest candidates by B3LYP-D4 in C-PCM water, in PySCF, 5 runs (2 to 12 atoms): 12 to 105 s each on 4 vCPUs (AMD EPYC, Intel Xeon).", "vibrations by B3LYP-D4 in C-PCM water, in PySCF, 5 runs (2 to 12 atoms): 7 to 189 s each on 4 vCPUs (AMD EPYC)."]}